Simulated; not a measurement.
{"formula": "Rb2LiCrO4", "space_group": "Fddd", "property": "refractive index and optical absorption", "method": {"name": "r²SCAN+U by independent particles, moved to HSE06's gap, without excitons, local fields, phonons or spin–orbit coupling", "program": "dft", "known_error": "We have no test on magnets, and in our tests on 54 other crystals with direct gaps over 1.2 eV, it missed the refractive index measured below the gap by 3% on average."}, "notes": ["The onsets share the error of HSE06's gap. In our tests on 44 magnetic insulators of 3d metals, HSE06 missed the measured gap, mostly an edge of absorption, by 0.7 eV on average, and was usually too wide.", "The remaining notes are on the crystal's structure and ground state.", "r²SCAN+U can choose the wrong magnetic order, or give one to a crystal that really has none."], "caution": "Some of these results are doubtful; see the notes after them.", "structure": {"origin_choice": 2, "cell": {"a": 4.825, "b": 11.683, "c": 20.021}, "sites": [["Rb", "16g", 0.125, 0.125, 0.2981], ["Li", "8a", 0.125, 0.125, 0.125], ["Cr", "8b", 0.125, 0.125, 0.625], ["O", "32h", 0.0965, 0.2913, 0.8302]], "relaxed_in": "r²SCAN+U (U = 1 eV on Cr)", "starting_structure": "a calculated one from the Alexandria database"}, "values": {"refractive_index_at_long_wavelengths": 1.71, "electronic_permittivity": 2.92, "refractive_index_at_589_nm": 1.75, "refractive_index_at_589_nm_by_polarisation": {"along a": 1.76, "along b": 1.75, "along c": 1.74}, "birefringence_at_long_wavelengths": 0.042, "birefringence_at_589_nm": 0.022, "abbe_number": null, "onset_of_direct_absorption_at_1_per_μm_eV": 2.54, "onset_above_band_gap_eV": 0.03, "onset_of_direct_absorption_at_10_per_μm_eV": 4.42, "direct_absorption_at_589_nm_per_μm": 0, "efficiency_of_an_ideal_solar_cell_0.5_μm_thick_by_direct_absorption_percent": 3.5}, "ground_state": {"method": "r²SCAN+U", "program": "dft", "energy_above_hull_meV_per_atom": 78, "magnetic_order": "antiferromagnetic", "kind_of_order_is_decided_in_this_method": false}, "notes_on_the_results": {"notes": ["Every transition is moved up by 1.79 eV, which makes the least direct gap 2.54 eV, as in HSE06. The band gap in HSE06 is 2.51 eV, and without phonons nothing is absorbed between the two.", "The transition across r²SCAN+U's least direct gap is forbidden or nearly so: its Kane energy 2|p|²/m is under 0.01 eV. No transition at that point up to 3.0 eV higher has a mean Kane energy of 1 eV.", "Some polarisation reaches 1 per μm at 2.54 eV, and each has done so by 3.44 eV. But they don't all reach it at once until 4.20 eV. By axis, it is first reached at 2.60 eV along a, 2.57 eV along b and 2.54 eV along c.", "Up to 10 eV, the mean ε₂, smoothed by 0.1 eV, has 6 peaks, of which the lowest in energy and the most prominent are 0.53 at 4.4 eV, 3.3 at 7.1 eV, 5.6 at 8.6 eV and 3.6 at 9.6 eV.", "The mean index rises by 0.1452 from 656 to 486 nm, for an Abbe number of 5.2, which doesn't count, since the crystal absorbs at or near those wavelengths.", "Sunlight (AM1.5G) offers 6.1 mA/cm² above the band gap of 2.51 eV, of which a film 500 nm thick on a mirror, with no reflection at its front, absorbs 1.7. With only the radiative loss of a perfect absorber with that gap, a film's efficiency would be 3.5%. That is as uncertain as the absorption near the edge.", "The shift exceeds the gap that it corrects, so the strength of the absorption near the edge is uncertain. Where that absorption is strong, the index is uncertain too, even at long wavelengths. In a magnet one shift for all transitions is crude, and those within an ion's own shell, which colour many such crystals, are missing.", "The order of its spins splits polarisations that the given structure makes alike, so the spread of the onsets is unsure, and the birefringence may owe something to that order.", "The remaining notes are on the crystal's structure and ground state.", "The magnetic order is undecided, since the lowest states are too close to rank with confidence.", "The gap depends on the order: in r²SCAN+U and on the same k-points, another state, with a net moment of 1.0 μB per formula unit, has a gap that is 0.26 eV narrower.", "In our tests on oxides of tetravalent or pentavalent Cr, so narrow a gap in r²SCAN with a U was typically a quarter of HSE06's. So it may be several times too narrow, though the only one that we could set against measurement was too wide."]}, "run_times": {"this_property": ["HSE06 single point with band energies (32 atoms, 18 k-points, bands at 7 k-points, spin-polarised): 1.9 min on 32 vCPUs (Intel Xeon).", "r²SCAN+U single point with independent-particle optics (32 atoms, 80 k-points, 250 bands, k·p interpolation between the k-points, spin-polarised): 4.8 min on 16 vCPUs (Intel Xeon).", "r²SCAN+U single point with independent-particle optics (32 atoms, 80 k-points, 1 k-point for the optics, 63 empty bands, spin-polarised): 1.8 min on 16 vCPUs (Intel Xeon).", "Together these used 2.8 vCPU-hours."]}}